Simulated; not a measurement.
{"material": "amorphous C₅₁H₂₈Si₂₁ at 2.037 g/cm³", "family": "covalent amorphous films", "design": {"base": "C", "second": "H", "second_percent": 28, "third": "Si", "third_percent": 21, "fourth": null, "fourth_percent": 0, "packing": 82}, "nominal_atomic_percent": {"C": 51.0, "H": 28.0, "Si": 21.0}, "method": "One cell of this glass, which learned potentials quenched from the melt and DFT then relaxed. One cell's values scatter about the glass's. Springs hindered gas molecules from forming while it was hot, and where there is Si they also hinder any O from bonding to C or H. The density is an input. So fast a quench leaves far more dangling bonds than a real film has, and the composition may really crystallise or unmix. VASP then calculated the cells in r²SCAN+rVV10 at one k-point, without spin. A cell counts as relaxed if no force is over 0.15 eV/Å. A learned potential proposes how the ions follow a strain or a field, and directions in which it slides are pinned. That can leave one cell's modulus a fifth too high. The moduli are Voigt's averages, an upper bound. Neighbours are counted within 0.4 Å of the sum of their covalent radii but not across four-membered rings, and their means are over the atoms other than hydrogen. The mean bond length averages each kind of bond's median, and leaves out bonds to hydrogen. The formation energy is from the elements' crystals and molecules, whose runs had their own cutoff and k-meshes, with no correction. The electrons' responses are plain r²SCAN's. The spectrum is of independent electrons on a finer mesh, with the empty bands raised by HSE06's shift. The index is at 633 nm, from ε∞ in a finite field, with that spectrum's dispersion. A defect's absorption can pull a cell's index below √ε∞.", "check_against_measurements": {"summary": "Against measurements on deposited films, at their measured densities, this method's mean error, and its root-mean-square error in a change, were: Young's modulus 15% high and 31% (9 cases, and 4 with no value); index 31% high and 76% (10 cases, and 7 with no value); dielectric constant κ 4% low and 23% (13 cases, and 1 with no value). Over amorphous materials of all sorts, they were 1% high and 2% for 50 bond lengths, and 1% high and 13% for 53 coordination numbers. The index did no better than predicting no change. No formation energy or thermal conductivity was compared.", "properties": {"Young's modulus": {"bar": "missed, with an error in a change of 31%, against a bar of 22% and 143% for predicting no change", "least_change_taken_as_resolved": "37%"}, "dielectric constant κ": {"bar": "missed, with an error in a change of 23%, against a bar of 15% and 40% for predicting no change", "least_change_taken_as_resolved": "27%"}, "mean bond length": {"bar": "missed, with an error in a change of 2.7% among films, against a bar of 2% and 22% for predicting no change", "least_change_taken_as_resolved": "4%"}, "mean coordination number": {"bar": "missed, with an error in a change of 13% (15% among films), against a bar of 10% and 69% for predicting no change", "least_change_taken_as_resolved": "17%"}}, "failed": {"refractive index": "an error in a change of 76%, against a bar of 3.5% and 18% for predicting no change"}}, "caution": "Some of these results are doubtful; see the notes after them.", "atoms_in_the_cell": {"C": 64, "H": 36, "Si": 26}, "density_g_per_cm3": 2.037, "youngs_modulus_gpa": 121.966, "mean_coordination": 3.644, "mean_bond_length_angstrom": 1.769, "formation_energy_ev_per_atom": 0.211, "pressure_gpa": 0.327, "bulk_modulus_gpa": 75.787, "shear_modulus_gpa": 49.508, "hse06_gap_between_levels_at_gamma_ev": 0.408, "failures": ["It gave no response to a field. Its ε∞ was very uneven or far too large, as a level in the gap can make it, and is left out."], "structure_from_the_learned_potential": {"cubic_cell_side_angstrom": 10.776, "positions_angstrom": {"C": [[0.594, 4.069, 9.978], [2.831, 3.114, 0.074], [1.331, 8.282, 1.702], [4.477, 7.916, 3.16], [1.995, 3.697, 9.724], [0.084, 10.502, 3.617], [8.609, 2.545, 3.851], [9.073, 8.161, 5.358], [5.736, 7.782, 7.438], [9.004, 5.197, 7.333], [9.304, 7.05, 1.186], [9.613, 0.379, 10.336], [8.673, 1.895, 2.607], [8.745, 8.605, 6.671], [7.639, 2.668, 6.152], [8.415, 9.488, 2.603], [9.387, 8.261, 0.243], [1.784, 7.678, 9.502], [0.345, 10.552, 2.108], [3.011, 7.868, 8.527], [8.639, 1.575, 10.35], [0.928, 6.018, 3.428], [10.115, 4.81, 6.581], [5.058, 7.833, 6.134], [3.953, 8.742, 0.299], [1.097, 10.242, 9.446], [6.21, 2.446, 8.182], [7.722, 2.05, 4.815], [8.602, 5.865, 9.729], [2.134, 3.806, 5.985], [10.156, 5.222, 5.216], [1.408, 9.632, 1.656], [1.741, 6.905, 4.428], [6.359, 0.741, 1.304], [9.261, 9.786, 7.22], [7.08, 1.877, 7.28], [7.81, 6.912, 9.303], [5.896, 3.881, 7.855], [7.222, 9.858, 9.41], [5.455, 4.565, 4.851], [0.101, 4.043, 0.493], [10.167, 8.645, 9.869], [0.752, 8.825, 9.556], [7.225, 6.578, 3.644], [5.733, 1.909, 9.429], [0.219, 0.484, 9.829], [1.566, 4.098, 4.776], [1.68, 4.059, 7.311], [3.893, 1.213, 4.72], [0.348, 4.382, 7.534], [10.162, 10.734, 6.513], [6.874, 0.964, 4.355], [6.467, 8.102, 1.059], [2.542, 3.875, 8.453], [10.59, 4.49, 8.842], [8.822, 5.693, 0.457], [9.549, 4.437, 0.969], [2.452, 10.687, 8.96], [7.843, 5.75, 6.569], [2.771, 8.143, 7.127], [0.479, 4.992, 4.431], [9.283, 5.079, 8.733], [5.355, 0.089, 2.082], [3.675, 8.098, 6.036]], "H": [[6.582, 9.119, 4.41], [0.281, 10.247, 6.115], [9.619, 4.563, 2.058], [10.315, 0.628, 3.888], [0.575, 1.497, 9.656], [2.414, 2.14, 0.367], [4.841, 3.669, 4.761], [3.866, 0.145, 4.943], [2.734, 3.735, 0.972], [1.235, 6.759, 9.276], [3.097, 3.317, 5.941], [2.263, 10.111, 1.186], [6.538, 4.454, 8.555], [2.331, 6.207, 5.03], [4.198, 1.711, 5.639], [7.796, 5.55, 0.831], [2.664, 0.93, 9.275], [10.493, 0.758, 7.176], [9.656, 0.432, 5.672], [1.021, 10.521, 4.16], [4.764, 5.35, 5.186], [1.632, 5.579, 2.714], [9.167, 3.448, 4.066], [6.511, 0.299, 5.136], [2.47, 10.708, 7.862], [7.455, 0.868, 7.394], [5.734, 10.487, 7.072], [2.892, 1.529, 4.437], [2.175, 3.819, 3.918], [2.503, 9.593, 4.088], [1.017, 7.294, 5.156], [0.573, 0.796, 1.791], [8.662, 2.989, 6.406], [8.763, 2.174, 9.439], [1.733, 8.388, 6.893], [0.75, 3.652, 1.267]], "Si": [[4.17, 6.255, 2.133], [4.339, 4.474, 8.647], [6.888, 0.774, 10.293], [3.023, 8.238, 4.27], [9.051, 9.917, 8.994], [8.541, 2.771, 1.032], [7.622, 0.362, 2.746], [9.761, 8.982, 3.858], [5.902, 7.816, 4.407], [10.721, 7.311, 2.473], [5.118, 7.15, 0.175], [9.564, 9.976, 1.151], [7.539, 7.297, 7.523], [7.798, 7.72, 2.236], [6.661, 4.329, 6.25], [8.612, 6.406, 4.991], [3.815, 9.477, 9.392], [5.793, 9.571, 8.224], [5.214, 1.387, 3.4], [4.743, 3.112, 10.5], [6.065, 5.07, 3.138], [4.61, 6.801, 8.683], [5.008, 9.091, 1.773], [2.56, 7.596, 0.549], [7.535, 8.353, 10.418], [6.114, 2.96, 1.712]]}}, "structure_relaxed_by_dft": {"cubic_cell_side_angstrom": 10.776, "positions_angstrom": {"C": [[0.582, 4.058, 9.991], [2.818, 3.092, 0.088], [1.311, 8.281, 1.685], [4.52, 7.914, 3.15], [1.986, 3.689, 9.739], [0.085, 10.516, 3.6], [8.523, 2.536, 3.779], [9.101, 8.169, 5.359], [5.76, 7.807, 7.459], [9.019, 5.225, 7.328], [9.3, 7.029, 1.193], [9.592, 0.384, 10.312], [8.46, 1.868, 2.546], [8.772, 8.627, 6.67], [7.682, 2.702, 6.15], [8.413, 9.477, 2.596], [9.4, 8.26, 0.256], [1.823, 7.661, 9.495], [0.326, 10.566, 2.085], [3.046, 7.906, 8.547], [8.618, 1.576, 10.307], [0.949, 6.009, 3.413], [10.12, 4.823, 6.577], [5.086, 7.832, 6.138], [3.969, 8.767, 0.328], [1.104, 10.247, 9.421], [6.207, 2.451, 8.152], [7.7, 2.091, 4.826], [8.605, 5.876, 9.732], [2.151, 3.803, 6.002], [10.164, 5.216, 5.208], [1.384, 9.631, 1.64], [1.766, 6.909, 4.397], [6.123, 0.923, 1.172], [9.27, 9.81, 7.225], [7.081, 1.89, 7.255], [7.827, 6.931, 9.302], [5.912, 3.908, 7.877], [7.219, 9.86, 9.398], [5.451, 4.566, 4.865], [0.087, 4.02, 0.501], [10.227, 8.656, 9.907], [0.786, 8.806, 9.547], [7.237, 6.556, 3.651], [5.704, 1.908, 9.391], [0.229, 0.487, 9.814], [1.595, 4.111, 4.78], [1.682, 4.058, 7.321], [3.844, 1.117, 4.812], [0.358, 4.394, 7.545], [10.172, 10.759, 6.509], [6.803, 1.003, 4.468], [6.501, 8.102, 1.05], [2.552, 3.881, 8.478], [10.6, 4.512, 8.849], [8.807, 5.687, 0.46], [9.523, 4.418, 0.979], [2.457, 10.689, 8.943], [7.854, 5.771, 6.567], [2.796, 8.131, 7.139], [0.499, 4.977, 4.416], [9.301, 5.11, 8.727], [5.507, 0.112, 2.138], [3.708, 8.091, 6.036]], "H": [[6.602, 9.125, 4.444], [0.287, 10.258, 6.104], [9.595, 4.556, 2.071], [10.295, 0.628, 3.886], [0.572, 1.502, 9.607], [2.378, 2.121, 0.37], [4.84, 3.657, 4.818], [3.881, 0.053, 5.07], [2.762, 3.711, 0.997], [1.287, 6.747, 9.22], [3.125, 3.33, 5.964], [2.247, 10.106, 1.168], [6.559, 4.47, 8.586], [2.365, 6.221, 5.01], [4.122, 1.657, 5.723], [7.768, 5.542, 0.811], [2.664, 0.948, 9.221], [10.519, 0.79, 7.162], [9.66, 0.463, 5.669], [1.024, 10.544, 4.15], [4.756, 5.356, 5.197], [1.649, 5.565, 2.692], [9.144, 3.418, 3.929], [6.488, 0.378, 5.307], [2.517, 10.637, 7.838], [7.422, 0.862, 7.341], [5.742, 10.488, 7.056], [2.82, 1.371, 4.528], [2.242, 3.866, 3.932], [2.535, 9.603, 4.089], [1.047, 7.317, 5.124], [0.563, 0.81, 1.755], [8.705, 3.043, 6.387], [8.705, 2.153, 9.372], [1.746, 8.311, 6.885], [0.725, 3.587, 1.267]], "Si": [[4.193, 6.239, 2.098], [4.338, 4.489, 8.665], [6.865, 0.781, 10.218], [3.057, 8.24, 4.249], [9.06, 9.936, 8.998], [8.483, 2.772, 0.961], [7.509, 0.246, 2.896], [9.786, 8.98, 3.872], [5.929, 7.798, 4.403], [10.715, 7.301, 2.462], [5.146, 7.156, 0.185], [9.559, 9.977, 1.12], [7.565, 7.329, 7.513], [7.812, 7.689, 2.243], [6.668, 4.362, 6.262], [8.626, 6.416, 4.99], [3.833, 9.5, 9.419], [5.789, 9.584, 8.224], [5.158, 1.414, 3.508], [4.708, 3.071, 10.471], [6.07, 5.029, 3.139], [4.632, 6.821, 8.705], [5.081, 9.082, 1.768], [2.572, 7.571, 0.581], [7.547, 8.374, 10.414], [6.017, 2.902, 1.679]]}}, "notes_on_the_results": {"known_limit": "A later test found that the cells of amorphous C₅₁H₂₈Si₂₁ at 2.037 g/cm³ (a packing of 82) have partly unmixed. On average, Si is 40% of the atoms in a cell's richer half and 6% in the other, where a random mix would give about 27% and 15%. The means over the cells may therefore depend on their size, and needn't be a uniform film's. "}, "run_times": ["melt and quenches on learned NEPs in LAMMPS, and an anneal on PET-MAD-S 1.6, 6 runs (121 to 126 atoms): 4,216 to 7,573 s each on 4 vCPUs (AMD EPYC, Intel Xeon).", "r²SCAN+rVV10 relaxation in VASP, 5 runs (121 to 126 atoms): 393 to 686 s each on 16 vCPUs (AMD EPYC, Intel Xeon).", "r²SCAN response to a field in VASP, 3 runs (122 to 126 atoms): 1,165 to 1,721 s each on 16 vCPUs (AMD EPYC, Intel Xeon).", "r²SCAN response to a field in VASP (again, by damped steps, as the Born charges had missed their sum rule) (123 atoms): 6,641 s on 16 vCPUs (Intel Xeon).", "r²SCAN+rVV10 force constants in VASP, 3 runs (122 to 126 atoms): 359 to 765 s each on 16 vCPUs (AMD EPYC, Intel Xeon).", "r²SCAN+rVV10 elastic constants in VASP, 5 runs (121 to 126 atoms): 702 to 1,385 s each on 16 vCPUs (AMD EPYC, Intel Xeon).", "HSE06 levels in VASP, 4 runs (122 to 126 atoms): 76 to 918 s each on 16 vCPUs (AMD EPYC, Intel Xeon).", "r²SCAN optical spectrum in VASP, 4 runs (122 to 126 atoms): 368 to 1,039 s each on 16 vCPUs (AMD EPYC, Intel Xeon).", "r²SCAN response to a field in VASP, with no result: 100 s on 16 vCPUs (AMD EPYC)."]}